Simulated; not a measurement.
{"formula": "La2Zn2O5", "space_group": "Pnma", "property": "surface energy and band edges", "of": {"face": "(1 0 0)", "termination": "2 O, with O at 0.63 Å beneath it as cut"}, "method": {"name": "r²SCAN on a slab, with HSE06 for the band edges that are marked so", "program": "dft", "known_error": "In our tests on ten faces, ionisation energies were on average 0.4 eV off in HSE06 and 0.8 in r²SCAN, and up to 1.1 and 1.7 too low (MgO), and seven faces' affinities 0.3 and 0.4 eV off on average, and up to 0.9 and 1.2; the surface energy is untested."}, "notes": ["The band edges are the crystal's own, and leave out the face's states in the gap.", "The cut breaks 17.7 La–O (2.49 to 3.18 Å) and 6.7 Zn–O (2.01 Å) bonds per nm², for the two new faces together.", "The slab is bare and stoichiometric. A learned potential (PET-OMat) chose its cut and starting positions, from which r²SCAN relaxed it, with its middle held. A reconstruction may have been missed.", "The remaining notes are on the crystal's structure and ground state.", "The gap of an oxide of Zn, Cd, In or tetravalent Sn in r²SCAN is often half the real one."], "caution": "Some of these results are doubtful; see the notes after them.", "values": {"surface_energy_J_per_m2": 0.86, "ionisation_energy_eV": 4.42, "electron_affinity_eV": 2.15, "ionisation_energy_hse06_eV": 5.19, "electron_affinity_hse06_eV": 1.78, "gap_at_face_eV": 2.05, "empty_surface_states_below_conduction_bottom_eV": 0.22, "tensile_surface_stress_averaged_over_directions_N_per_m": -0.9, "outer_atoms_move_out_from_slab_middle_A": {"O": -0.15}}, "structure": {"cell": {"a": 5.545, "b": 15.868, "c": 5.682}, "sites": [["La", "8d", 0.0288, 0.1133, 0.4882], ["Zn", "4a", 0, 0, 0], ["Zn", "4c", 0.0439, 0.25, 0.9487], ["O", "4c", 0.399, 0.25, 0.8775], ["O", "8d", 0.0353, 0.6415, 0.9189], ["O", "8d", 0.2143, 0.5174, 0.2878]], "relaxed_in": "r²SCAN", "starting_structure": "a calculated one from the Alexandria database", "slab": {"atoms": 108, "thickness_A": 16.6, "surface_cell": {"a": 5.68, "b": 15.87, "gamma": 90.0}}}, "ground_state": {"method": "r²SCAN", "program": "dft", "energy_above_hull_meV_per_atom": 52, "magnetic_order": "none"}, "notes_on_the_results": {"notes": ["The surface stress isn't converged with thickness: a thinner slab gives -1.3 N/m."]}, "run_times": {"this_property": ["The learned potential PET-OMat, first guess at the structure, which DFT may not use (36 atoms): 12 s on 4 vCPUs (AMD EPYC).", "The learned potential PET-OMat, screening and relaxations of candidate slabs, 4 runs: from 2.1 min (at most 128 atoms, 1 face) to 9.4 min (at most 128 atoms, 12 faces) on 16 vCPUs, summing to 19 min.", "r²SCAN relaxation in a fixed cell, 5 runs (cell with vacuum): from 33 s (36 atoms, 9 k-points, 5 steps) to 4.0 min (72 atoms, 6 k-points, 7 steps) on 4 vCPUs, summing to 9.6 min.", "r²SCAN relaxation in a fixed cell, 5 runs (cell with vacuum): from 37 s (72 atoms, 9 k-points, 6 steps) to 2.6 min (108 atoms, 6 k-points, 9 steps) on 16 vCPUs, summing to 7.5 min.", "r²SCAN single point, 12 runs: from 21 s (36 atoms, 16 k-points, cell with vacuum) to 2.4 min (72 atoms, 8 k-points, cell with vacuum) on 4 vCPUs, summing to 12 min.", "r²SCAN single point, 9 runs (cell with vacuum): from 14 s (72 atoms, 3 k-points) to 99 s (144 atoms, 8 k-points) on 16 vCPUs, summing to 7.8 min.", "r²SCAN single point with band energies, 5 runs (cell with vacuum): from 2.1 min (72 atoms, 16 k-points, bands at 28 k-points) to 5.2 min (144 atoms, 8 k-points, bands at 18 k-points) on 16 vCPUs, summing to 19 min.", "r²SCAN single point with band energies (36 atoms, 18 k-points, bands at 1 k-point): 18 s on 4 vCPUs (AMD EPYC).", "HSE06 single point, 6 runs: from 19 s (36 atoms, 18 k-points) to 3.0 min (72 atoms, 6 k-points, cell with vacuum) on 16 vCPUs, summing to 11 min.", "Together these used 18 vCPU-hours.", "These runs were for 5 cuts of its faces together."]}}